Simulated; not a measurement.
{"formula": "Ce2SCl4", "space_group": "C2/c", "property": "orbital make-up of the electronic states", "method": {"name": "r²SCAN+U (U = 1 eV on Ce), with Löwdin's projections of the states", "program": "dft", "known_error": "We haven't tested it with a U on an f shell, and without a U another choice of orbitals often changes a share by 10 to 60% of itself, and typically moves a centre by 0.1 eV, or by 0.3 for an early metal's d and 0.7 for a metal's p."}, "notes": ["The DFT code projects the states on free atoms' orbitals, made orthogonal by Löwdin's method, and our own script averages over energy, so counts and shares are approximate.", "A shell's centre is the mean energy of the middle 80% of its filled states, over all its element's atoms, and its marks are the means around their 10% and 90% points. Its count includes its share of the bonds, so a formally empty shell has one too.", "Energies are from the valence-band top, and states are counted down to −12 eV, or −17 for Ce 5d, S 3p and Cl 3p. A shell may have gaps between its marks, so its centre is a mean and needn't be a level. Weight in a distant band can pull a mark far out, and the centre too.", "The U lowers the filled states of the shell that it acts on and raises the empty ones, so these figures depend on its size.", "The shares of the highest filled and the lowest empty state are means over any states that are degenerate with them. Those within 0.3 eV can differ, since a flatter band nearby can outweigh that state.", "The rest of the states lies in shells that aren't named, such as most elements' outer s, or in no orbital, as between the atoms. Most metals' empty p shells aren't projected on, so their neighbours' counts and shares take in part of that weight.", "The d shell of Ce is wide enough to take in part of the neighbours' states, so its weight in the filled states can be too high.", "These states are calculated without spin–orbit coupling, which would split Ce 4f.", "The remaining notes are on the crystal's structure and ground state.", "In our tests on UO₂, CeO₂ and CeF₃, the gap in r²SCAN+U was about 1 to 3 eV too narrow (against the measured gaps in Chen and Kaltsoyannis, J. Phys. Chem. C 126, 11426, 2022; Lukens et al., Chemical Science, 2023; and Itoh et al., Journal of Luminescence, 2009).", "r²SCAN+U can choose the wrong magnetic order, or give one to a crystal that really has none."], "caution": "The crystal's structure or ground state is in some doubt; see the notes after the results.", "structure": {"cell": {"a": 15.459, "b": 6.572, "c": 7.22, "beta": 97.95}, "sites": [["Ce", "8f", 0.1068, 0.2088, 0.077], ["S", "4e", 0, 0.9333, 0.25], ["Cl", "8f", 0.087, 0.3891, 0.4264], ["Cl", "8f", 0.2216, 0.0762, 0.8223]], "relaxed_in": "r²SCAN+U (U = 1 eV on Ce)", "starting_structure": "a calculated one, made by putting other elements into a structure from the Materials Project or the Crystallography Open Database and relaxing it with the learned potential PET-OMat"}, "values": {"filled_shells": {"Ce 5d": {"electrons_per_atom": 1.6, "centre_eV": null, "lower_mark_eV": null, "upper_mark_eV": -1.6}, "Ce 4f": {"electrons_per_atom": 1.2, "centre_eV": -0.21, "lower_mark_eV": -2.1, "upper_mark_eV": 0.0}, "S 3p": {"electrons_per_atom": 4.6, "centre_eV": -1.75, "lower_mark_eV": -3.5, "upper_mark_eV": -1.1}, "Cl 3p": {"electrons_per_atom": 5.4, "centre_eV": -3.23, "lower_mark_eV": -4.3, "upper_mark_eV": -2.0}}, "shares_within_0.3_eV_of_the_valence_band_top_percent": {"Ce 4f": 96, "S 3p": 2, "Cl 3p": 1, "Ce 5d": 1}, "shares_within_0.3_eV_of_the_conduction_band_bottom_percent": {"Ce 4f": 97, "Ce 5d": 1, "Cl 3p": 1}, "shares_of_the_highest_filled_state_percent": {"Ce 4f": 91, "S 3p": 5, "Cl 3p": 2, "Ce 5d": 1}, "shares_of_the_lowest_empty_state_percent": {"Ce 4f": 98, "Ce 5d": 2, "the rest": 1}, "other_spins_edge_below_the_valence_band_top_eV": 1.0, "other_spins_edge_above_the_conduction_band_bottom_eV": 0.73, "top_and_bottom_have_opposite_spins": false}, "ground_state": {"method": "r²SCAN+U", "program": "dft", "energy_above_hull_meV_per_atom": 5, "magnetic_order": "ferromagnetic", "kind_of_order_is_decided_in_this_method": false}, "notes_on_the_results": {"notes": ["Part of Ce 5d lies far down, among the s bands, which pull its lower mark down to −13.7 eV, and can pull its centre too, which comes out at −4.30 eV, so neither is given as a value.", "The remaining notes are on the crystal's structure and ground state.", "The magnetic order is undecided, since the lowest states are too close to rank with confidence.", "The electrons with a U may settle in several states, and this is the lowest that a search found in this cell."]}, "run_times": {"this_property": ["r²SCAN+U single point with density of states (14 atoms, 4×4×4 k-mesh, 648-point k-mesh for the density of states, spin-polarised): 2.8 min on 16 vCPUs (Intel Xeon)."]}}